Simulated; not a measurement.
{"formula": "AlTaO4", "space_group": "I4_1md", "property": "point defect", "of": {"defect": "N on O's site", "site": ["O", "8b", 0, 0.1941, 0.7623]}, "method": {"name": "HSE06 supercell at one k-point, with the atoms held where r²SCAN left them after a search in PBEsol, and corrected for its size", "program": "VASP 6.6.1, with our DFT code for the band gap and the permittivities, and pydefect 0.10.1 for the correction"}, "notes": ["Charges from +1 to −1 were calculated, in a supercell of 96 atoms whose images lie 10.9 Å apart. There, at one mean-value k-point, away from Γ, VASP relaxed nine defect structures with PBEsol, and then, with r²SCAN, the best at each charge that the defect held. A relaxation stops, often at its first step in the second functional, once it is predicted to gain under 4 meV more in the first or 8 meV in the second, and that gain is counted. One that runs out of steps may have up to 50 meV left. The size correction (after Kumagai and Oba) uses a static permittivity of 18 to 35 by axis. Of two sites it is on the one that is lowest at a charge of −1, by 0.12 eV in PBEsol. Its other charges were started only there, and on another site its levels may differ.", "Only the nearest neighbours are listed, so longer bonds may be left out.", "In such a compound of Ta, HSE06's gap may be too wide as well as too narrow, and the levels' depths err with it.", "The remaining notes are on the crystal's structure and ground state.", "In a wide-gap oxide of Ti, V, Nb, Ta, Mo or W, the gap in r²SCAN is typically 0 to 15% below the measured edge of absorption, by our tests."], "caution": "Some of these results are doubtful; see the notes after them.", "values": {"host_band_gap_eV": 4.28, "stable_charges": [0, -1], "further_charges_may_be_stable": true, "transition_levels": [{"charges": "0/-1", "above_valence_band_eV": 1.58, "below_conduction_band_eV": 2.7}]}, "structure": {"cell": {"a": 6.468, "c": 5.914}, "sites": [["Al", "4a", 0, 0, 0], ["Ta", "4a", 0, 0, 0.4895], ["O", "8b", 0, 0.1941, 0.7623], ["O", "8b", 0, 0.1997, 0.2486]], "relaxed_in": "r²SCAN", "starting_structure": "a calculated one from the Alexandria database"}, "ground_state": {"method": "r²SCAN", "program": "our DFT code", "energy_above_hull_meV_per_atom": 42, "magnetic_order": "none"}, "notes_on_the_results": {"notes": ["VASP then ran HSE06 on three of the defect's structures and on the perfect cell, with the atoms held. Those are the states that were stable in r²SCAN or might become so, and the hybrid hasn't tested any other charge. The valence-band top is the perfect cell's highest level, moved by r²SCAN's step from its k-point to the true top, and the gap of 4.3 eV is HSE06's by our DFT code. These values leave out spin–orbit coupling, which narrows the ground state's gap by 0.03 eV.", "The study in r²SCAN has these doubts. At a charge of +1, but for the move of the valence-band top to HSE06's, holes are bound hardly more deeply than in the perfect crystal, if at all, and may lie on the host. So that charge isn't counted. Whether a charge more positive than 0 is stable isn't known, since that turns on an energy that this method can't give. The hybrid ran only on its structures, so a level beside a charge of +1 isn't settled here either.", "As the Fermi level rises through the gap, the defect's charge goes from 0 to −1. (0/−1) lies 1.58 eV above the valence-band top and 2.70 eV below the conduction-band bottom. No positive state was found to be stable in the gap (though the crossing (+1/0) lies only 0.21 eV inside the valence band).", "Counting from the valence-band top, the study from r²SCAN's energies, in the same gap, has (+1/0) at 0.33 eV; (0/−1) at 1.62 eV. Not all of that study's levels are settled.", "At a charge of −1, it has 1 Al at 1.90 Å and 2 Ta at 1.91 to 1.94 Å, where O had 1 Al at 1.88 Å and 2 Ta at 1.98 to 2.04 Å. At a charge of 0, with one unpaired electron and 72% of the atoms' spin on one N, it has 1 Al at 1.92 Å and 2 Ta at 2.04 to 2.09 Å, where O had 1 Al at 1.88 Å and 2 Ta at 1.98 to 2.04 Å.", "At a charge of +1, HSE06 leaves a force of 1.6 eV/Å, net of any in the perfect cell, on an atom of a localised state that misses being stable by 0.21 eV, so that state might gain up to some tenths of an eV by relaxing.", "The remaining notes are on the crystal's structure and ground state.", "The crystal lies 42 meV per atom above another structure of this formula, a measured one (COD 9004254) in space group Pbcn."], "on_the_method": {"known_error": "Only two deep acceptors' levels were checked, which were 0.06 and 0.13 eV deeper than measured."}}, "run_times": {"this_property": ["Our DFT code, r²SCAN single point (12 atoms, 72 k-points): 15 s on 4 vCPUs (Intel Xeon).", "Our DFT code, HSE06 single point (12 atoms, 45 k-points): 11 s on 16 vCPUs (AMD EPYC).", "Our DFT code, r²SCAN single point with band energies (12 atoms, 192 k-points, bands at 4 k-points): 7 s on 4 vCPUs (Intel Xeon).", "Our DFT code, r²SCAN DFPT Γ-point phonons, permittivity and Born charges with their ground state (12 atoms, 72 k-points, further k-points of its own for the field's response): 22 s on 16 vCPUs (AMD EPYC).", "pydefect, finite-size charge corrections, 11 runs: 2 s each on 4 vCPUs, summing to 22 s.", "Its runs, timed or not, include those on the perfect crystal, and the semilocal search for the defect's structures."]}}